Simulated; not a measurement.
{"formula": "ZrOS", "space_group": "P4/nmm", "property": "effective masses", "method": {"name": "r²SCAN without spin–orbit coupling or phonons, as the bare bands' conductivity masses, averaged over each edge's carriers at 300 K", "program": "The DFT code and BoltzTraP2 26.3.1", "known_error": "In our tests against HSE06 with spin–orbit coupling, r²SCAN's mean masses were 8% off for the electrons of 12 semiconductors and 13% off for the holes of nine, which were mostly too light."}, "notes": ["A carrier's mass is the harmonic mean over directions.", "The distance to the next band is the least at one k-point, among the states within 0.1 eV of the edge.", "The remaining notes are on the crystal's structure and ground state.", "A real form can lie above another if it is made at high pressure or temperature. DFT can also misrank two forms, as r²SCAN puts rutile above anatase, and hcp Co above bcc.", "The gap in r²SCAN is typically 20 to 30% too narrow, by our tests."], "caution": "The crystal's structure or ground state is in some doubt; see the notes after the results.", "structure": {"origin_choice": 2, "cell": {"a": 3.601, "c": 6.377}, "sites": [["Zr", "2c", 0.25, 0.25, 0.1958], ["O", "2a", 0.75, 0.25, 0], ["S", "2c", 0.25, 0.25, 0.6288]], "relaxed_in": "r²SCAN", "starting_structure": "a calculated one from the Materials Project"}, "values": {"electron_mass_mₑ": 0.44, "electron_masses_by_direction_mₑ": {"in the ab plane": 0.36, "along c": 0.83}, "electron_density_of_states_mass_mₑ": 0.47, "effective_density_of_conduction_states_at_300_K_per_cm3": 8e+18, "conduction_bottom_at": "Γ", "distance_to_the_next_conduction_band_eV": 0.77, "hole_mass_mₑ": 0.59, "hole_masses_by_direction_mₑ": {"in the ab plane": 0.47, "along c": 1.1}, "hole_density_of_states_mass_mₑ": 1.2, "effective_density_of_valence_states_at_300_K_per_cm3": 3.1e+19, "valence_top_at": "Γ", "distance_to_the_next_valence_band_eV": 0.0}, "ground_state": {"method": "r²SCAN", "program": "dft", "energy_above_hull_meV_per_atom": 29, "magnetic_order": "none"}, "notes_on_the_results": {"notes": ["Two bands meet at the valence top.", "The remaining notes are on the crystal's structure and ground state.", "The crystal lies 29 meV per atom above another structure of this formula, a measured one (COD 9009070) in space group P2_13."]}, "run_times": {"this_property": ["r²SCAN single point with band energies, 6 runs (6 atoms, 100 k-points): from 5 s (bands at 75 k-points) to 6 s (bands at 320 k-points) on 4 vCPUs (AMD EPYC), summing to 32 s.", "BoltzTraP2, band interpolation and Boltzmann transport (6 atoms, 3 bands, 408 irreducible k-points): 25 s on 4 vCPUs (AMD EPYC).", "Together these used 3.8 vCPU-minutes."]}}